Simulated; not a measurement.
{"property": "core-level binding energies and their shifts (XPS)", "surface": "bare anatase TiO₂(101)", "species": "AcOH (acetic acid), adsorbed whole. 1 of its O is bonded to 1 Ti of the surface. It donates 1 hydrogen bond.", "structure_from": "r²SCAN+rVV10 in our DFT code relaxed it, after a search with a learned potential. It's the lowest structure found in which the adsorbate stays whole, and its reactions, which may lead lower, weren't searched for. In that functional it lies at -1.37 eV from the clean slab and the free adsorbate.", "series": ["Core levels after adsorption of the carboxylic acids, RCOOH, on bare anatase TiO₂(101), changing the group R", "Core levels after adsorption of AcOH on bare oxides, changing the oxide", "Core levels after adsorption of AcOH on bare TiO₂ and SrTiO₃, changing the form and face"], "slab": "The slab was cut from the bulk crystal, with 4 corrugated layers, of which the lowest is held. Its back is bare and relaxed. Here its cell has 98 O, 48 Ti, 2 C and 4 H in all, on 1.16 nm², which makes 0.86 of the added species per nm².", "definition": "A binding energy is the energy that takes one electron out of that atom's core shell, with the other electrons relaxed and the nuclei held, as in the main line of an X-ray photoelectron spectrum (XPS). It counts from the clean face's vacuum level, with the substrate's own lines held where they are on the clean face, as spectra are aligned in practice. A measured spectrum counts from the sample's Fermi level, and so lies several eV lower, so it's the distances between the lines here, the substrate's included, that compare with one. A shift is this line less the other, so that a positive one is a higher binding energy. Its initial-state part is the change in the depth of the shell's Kohn–Sham level without a hole, and its final-state part is the rest, which is negative where the hole is better screened. Satellites, multiplets and vibrations are left out.", "method": "Plane-wave PAW DFT in VASP 6.6.1, in r²SCAN, HSE06 and PBEsol, all on that one structure, with a cutoff of 450 eV, real-space projectors, Gaussian smearing of 0.05 eV, the Γ point, and the Coulomb kernel cut off across the vacuum. The PAW files are O, Ti_sv, C and H. Each energy is the difference of two self-consistent total energies, with and without the hole (ΔSCF). The hole is spherical and has no spin, and the rest of the core is frozen. The runs have no spin. The electron leaves the slab. Our own classical correction turns the thin slab, with a hole in every cell, into a thick solid with one hole. It treats the hole as a charge in a layered dielectric (after Komsa and Pasquarello, Phys. Rev. Lett. 110, 095505, 2013), whose permittivity is the slab's own answer to a field in r²SCAN. With a hole the bands' fillings are held, with few or no empty bands, so VASP's warnings of too few bands and of their order are expected. The energy is minimised until a step gains under 3 meV, or for at most 16 steps (twice, if those still gain over 30), in PBEsol from the ground state's orbitals, and then in each other functional from the last one's. That aims at the state which grows out of the ground state, though where the hole pulls an empty level down, electrons can drift into it. Charges are Bader's, from critic2, and count the hole's own. They're only a rough guide to a shift, since a hole makes its atom's basin swell, and the border between two atoms of one element moves easily. So a species' gain of Bader electrons overstates what the hole draws from the slab, most of all where its atom is bonded to the surface. A bond here is a distance within about 0.4 Å of the sum of two covalent radii.", "scale": "The calculation gives only differences, so each functional is made to match one measured line of each element, which no shift depends on: O 1s at 539.9 eV in H2O gas (as given by Ozaki et al., 2016); C 1s at 290.84 eV in CH4 gas (as given by Wang and Chong, 2025); Ti 2p3/2 at 453.8 eV from the Fermi level in titanium (as given by the X-Ray Data Booklet), with HSE06 made to match r²SCAN on TiCl4 gas instead. ", "known_errors": "Our lab check was on OH, water and small molecules on oxides, half of them on TiO₂. r²SCAN missed 14 measured shifts between two lines of one element in one sample by 0.30 eV on average, or 11% of their mean size (HSE06 by 0.31 eV and PBEsol by 0.29 eV), and by 1.1 at most, and had the right sign in 14 of the 14 of 0.2 eV or more. It missed 4 distances between lines of unlike elements by 0.34 eV on average, or 0.16% (HSE06 by 0.26 eV and PBEsol by 0.53 eV), and by 0.5 at most. That met our own marks. A transition metal's own line in a compound is less sure: r²SCAN missed 6 measured shifts of Ti, Cr, Fe and Co between gases by 0.45 eV on average, or 18% (HSE06 by 0.30 eV). The scale of Ti is set in a metallic crystal, and carries over to other materials less well. On such scales r²SCAN's binding energies of gases were off from measurements by -0.1 to +0.1 eV for Sn, -1.2 to -0.3 eV for Ti, -1.1 to -0.3 eV for Cr, +0.3 to +0.4 eV for Fe and +0.2 to +0.9 eV for Co (at most 0.3%), and no other element was tested. A distance between such a line and another element's has that error too, and shifts between like compounds should be surer. On the molecules by which we chose the PAW files, r²SCAN's shifts differed on average from those of all-electron PySCF, whose whole core relaxes, by 0.03 eV for O (2%; 8 molecules; 0.05 eV in the final-state part alone), 0.05 eV for C (1%; 10 molecules; 0.03 eV in the final-state part alone) and 0.09 eV for Ti (3%; 3 molecules; 0.10 eV in the final-state part alone). In tests on a few insulators and semiconductors, a line moved by 0.03 eV on average and 0.16 at most with the holes twice as far apart, at the same coverage (21 holes, in PBEsol); by 0.03 eV on average and 0.10 at most with a thicker slab (9 holes, in PBEsol); by 0.01 eV on average and 0.08 at most with a finer k-mesh (15 holes, in PBEsol); by 0.03 eV on average and 0.13 at most with a cutoff of 600 eV and exact projectors (9 holes, in r²SCAN). Between our thin slabs of one compound, the distance of the substrate's own lines from each other varies by up to about 0.4 eV (0.7 in SrTiO₃). No shift of a surface species from a free molecule was checked against measurements, and such a one also has the error of the face's vacuum level. The lines are for this coverage, and include the field of the species in the other cells. In three PBEsol tests outside metals, a quarter of the coverage moved a line by 0.14 to 0.37 eV, or 14 to 27% of the species' change to the vacuum level. A line also depends on its structure: bonds 0.02 Å shorter moved one molecule's Hf 4f by 0.22 eV.", "substrate": {"about": "Its own lines are of a hole on one atom near the clean slab's middle, which is only 6 Å under its outermost atoms, moved by their initial-state shifts to the mean of that element's atoms there.", "binding_energy_eV": {"Ti 2p3/2": {"r²SCAN": 463.4, "HSE06": 463.7, "PBEsol": 462.98}, "O 1s": {"r²SCAN": 535.58, "HSE06": 535.64, "PBEsol": 535.67}}, "electronic_permittivity_in_the_slab's_middle_in_r²SCAN": 5.3, "change_of_the_vacuum_level_from_the_clean_face's_in_r²SCAN_eV": -0.64}, "lines": [{"line": "O 1s", "atom": "O1", "which_is": "O in AcOH, bonded to C, and to Ti of the surface", "atoms_like_it_with_itself": 1, "bond_lengths_ang": {"C": [1.24], "surface Ti": [2.09]}, "height_over_the_clean_face's_outermost_heavy_atom_ang": 1.2, "binding_energy_eV": {"r²SCAN": 537.93, "HSE06": 537.97, "PBEsol": 537.91}, "shifts": [{"from": "the substrate's own line", "eV": {"r²SCAN": 2.34, "HSE06": 2.32, "PBEsol": 2.24}, "initial-state_part_in_r²SCAN_eV": 0.58, "final-state_part_in_r²SCAN_eV": 1.76}, {"from": "free AcOH's O bonded to C", "eV": {"r²SCAN": -0.26, "HSE06": -0.23, "PBEsol": -0.35}, "initial-state_part_in_r²SCAN_eV": 1.5, "final-state_part_in_r²SCAN_eV": -1.76}], "in_r²SCAN": {"bader_charge_without_and_with_the_hole_e": [-1.25, -0.73], "species'_gain_of_bader_electrons_with_the_hole": 0.16, "correction_for_the_hole's_images_already_included_eV": 3.5}}, {"line": "C 1s", "atom": "C2", "which_is": "C in AcOH, bonded to 2 O and C", "atoms_like_it_with_itself": 1, "bond_lengths_ang": {"O": [1.24, 1.3], "C": [1.49]}, "height_over_the_clean_face's_outermost_heavy_atom_ang": 2.0, "doubt": "Its energy was slow to settle, probably as electrons drifted into a level that the hole pulls down. So every functional's value may include some or all of that transfer, and a measured line may be split, or lie higher. ", "binding_energy_eV": {"r²SCAN": 294.9, "HSE06": 295.26, "PBEsol": 294.69}, "shifts": [{"from": "free AcOH's C bonded to 2 O and C", "eV": {"r²SCAN": -0.36, "HSE06": -0.22, "PBEsol": -0.48}, "initial-state_part_in_r²SCAN_eV": 1.46, "final-state_part_in_r²SCAN_eV": -1.82}], "in_r²SCAN": {"bader_charge_without_and_with_the_hole_e": [1.62, 0.5], "species'_gain_of_bader_electrons_with_the_hole": 0.24, "correction_for_the_hole's_images_already_included_eV": 3.53}}, {"line": "O 1s", "atom": "O3", "which_is": "O in AcOH, bonded to H and C", "atoms_like_it_with_itself": 1, "bond_lengths_ang": {"H": [1.02], "C": [1.3]}, "hydrogen_bonds": ["donated to O, 1.56 Å from the H"], "height_over_the_clean_face's_outermost_heavy_atom_ang": 2.0, "binding_energy_eV": {"r²SCAN": 538.99, "HSE06": 539.04, "PBEsol": 538.93}, "shifts": [{"from": "the substrate's own line", "eV": {"r²SCAN": 3.4, "HSE06": 3.4, "PBEsol": 3.26}, "initial-state_part_in_r²SCAN_eV": 1.36, "final-state_part_in_r²SCAN_eV": 2.04}, {"from": "free AcOH's O bonded to H and C", "eV": {"r²SCAN": -1.15, "HSE06": -1.1, "PBEsol": -1.21}, "initial-state_part_in_r²SCAN_eV": 0.68, "final-state_part_in_r²SCAN_eV": -1.83}], "in_r²SCAN": {"bader_charge_without_and_with_the_hole_e": [-1.24, -0.73], "species'_gain_of_bader_electrons_with_the_hole": 0.18, "correction_for_the_hole's_images_already_included_eV": 3.55}}, {"line": "C 1s", "atom": "C4", "which_is": "C in AcOH, bonded to 3 H and C", "atoms_like_it_with_itself": 1, "bond_lengths_ang": {"H": [1.09, 1.09, 1.09], "C": [1.49]}, "height_over_the_clean_face's_outermost_heavy_atom_ang": 3.0, "binding_energy_eV": {"r²SCAN": 291.15, "HSE06": 291.24, "PBEsol": 291.07}, "shifts": [{"from": "free AcOH's C bonded to 3 H and C", "eV": {"r²SCAN": -0.42, "HSE06": -0.37, "PBEsol": -0.49}, "initial-state_part_in_r²SCAN_eV": 0.76, "final-state_part_in_r²SCAN_eV": -1.18}], "in_r²SCAN": {"bader_charge_without_and_with_the_hole_e": [-0.01, -1.13], "species'_gain_of_bader_electrons_with_the_hole": 0.11, "correction_for_the_hole's_images_already_included_eV": 3.78}}, {"line": "Ti 2p3/2", "atom": "Ti5", "which_is": "surface Ti bonded to 5 O, and to O of the species", "atoms_like_it_with_itself": 1, "bond_lengths_ang": {"O": [1.82, 1.88, 1.97, 1.98, 2.09], "species O": [2.09]}, "height_over_the_clean_face's_outermost_heavy_atom_ang": -0.7, "binding_energy_eV": {"r²SCAN": 463.55, "HSE06": 463.84, "PBEsol": 463.12}, "shifts": [{"from": "the substrate's own line", "eV": {"r²SCAN": 0.15, "HSE06": 0.15, "PBEsol": 0.14}, "initial-state_part_in_r²SCAN_eV": -0.03, "final-state_part_in_r²SCAN_eV": 0.18}], "in_r²SCAN": {"bader_charge_without_and_with_the_hole_e": [2.32, 2.12], "correction_for_the_hole's_images_already_included_eV": 3.09}}], "agreement_of_the_functionals": {"shifts_whose_sign_they_agree_on": 7, "shifts_whose_sign_they_disagree_on": 0, "their_mean_span": "0.13 eV, or 11% of the shifts' mean size"}, "clean_face's_top_atoms'_binding_energies_in_r²SCAN_eV": ["O bonded to 2 Ti, 0.0 Å deep: 535.58", "Ti bonded to 5 O, 0.9 Å deep: 463.26", "O bonded to 3 Ti, 0.6 Å deep: 535.92", "Ti bonded to 6 O, 1.4 Å deep: 463.46", "O bonded to 3 Ti, 1.4 Å deep: 535.66", "O bonded to 3 Ti, 2.4 Å deep: 536.18"], "structure": {"about": "In Å, with z along the outward normal. The atoms with lines are numbered, and the rest of the species and the slab's nearest atoms follow.", "cell_ang": [[11.325, 0.0, 0.0], [0.0, 10.247, 0.0], [0.0, 0.0, 27.0]], "atoms": ["O1 0.00 0.00 0.00", "C2 -0.27 -0.92 0.79", "O3 0.39 -2.04 0.83", "C4 -1.39 -0.80 1.76", "Ti5 0.02 0.94 -1.87", "H -2.26 -1.25 1.28", "H -1.60 0.24 1.98", "H -1.18 -1.37 2.66", "H 1.02 -2.14 0.04", "O 1.87 -2.54 -1.21", "O 0.04 2.60 -1.13", "O 0.02 1.90 -3.48", "O -1.90 0.46 -1.90", "O 1.94 0.46 -1.92", "O 0.02 -0.98 -2.67", "O -1.85 -2.54 -1.23", "Ti 0.02 3.70 -2.59", "Ti 1.90 -1.34 -2.69", "Ti -1.86 -1.37 -2.67", "Ti 1.91 -4.17 -2.10", "O 0.03 -4.65 -1.85"]}, "run_times": ["the ground state of a slab in VASP, in PBEsol and then r²SCAN and then HSE06, with its answer to a field (152 atoms): 5,258 s on 16 vCPUs (AMD EPYC).", "a core hole of a slab in VASP, in PBEsol and then r²SCAN and then HSE06, 5 runs (152 atoms): 1,956 to 3,223 s each on 16 vCPUs (AMD EPYC, Intel Xeon)."]}